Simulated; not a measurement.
{"material": "amorphous Ge₂₄Ag₉Te₆₇", "nominal_atomic_percent": {"Ag": 9.0, "Ge": 24.0, "Te": 67.0}, "how_its_cells_were_made": "The learned potential PET-MAD-S 1.6 cooled 6 melts of about 100 atoms (starting temperature 900 to 1000 K) at 6.9 to 7.8 K/ps, under 1 GPa and with its pressure corrected to DFT's, to 45% of their starting temperature, and then to 300 K in a few ps. VASP, in r²SCAN+rVV10 without spin, then relaxed each glass's atoms and volume at 0 K. The melts were cooled under a load, which was chosen to bring six trial glasses near their measured densities. So fast a quench leaves more disorder than a real glass has, and the composition may really crystallise or unmix.", "cell": "Number 6 of 6. One cell's values scatter about the glass's.", "atoms_in_the_cell": {"Ag": 10, "Ge": 24, "Te": 68}, "structure": {"method": "A learned potential's quench, last relaxed in r²SCAN+rVV10 by our DFT code.", "cubic_cell_side_angstrom": 14.806, "positions_angstrom": {"Ag": [[13.47, 13.08, 7.53], [13.72, 2.8, 2.66], [6.48, 2.93, 2.2], [3.32, 1.47, 11.61], [1.94, 1.4, 6.46], [8.09, 10.59, 14.5], [8.84, 9.61, 10.88], [1.91, 9.4, 7.46], [2.75, 2.77, 14.25], [13.51, 12.25, 4.0]], "Ge": [[5.81, 13.69, 13.93], [8.59, 5.67, 10.35], [10.82, 6.68, 6.46], [14.54, 6.46, 10.06], [11.37, 5.81, 14.7], [9.69, 1.1, 6.54], [11.08, 13.36, 1.17], [11.03, 12.69, 9.76], [2.25, 13.1, 6.02], [14.72, 0.14, 11.43], [8.83, 5.11, 14.58], [2.57, 4.07, 1.9], [7.71, 9.88, 2.37], [12.36, 9.65, 0.75], [13.18, 3.03, 12.96], [8.26, 0.95, 2.17], [7.81, 11.98, 8.49], [0.28, 6.93, 1.91], [12.4, 7.43, 10.99], [1.46, 5.23, 11.34], [5.01, 6.81, 4.87], [3.88, 7.87, 2.8], [6.24, 2.31, 13.41], [4.33, 10.32, 7.49]], "Te": [[1.65, 0.19, 13.35], [4.42, 11.89, 5.34], [14.03, 0.89, 6.63], [5.38, 9.9, 13.78], [14.24, 0.21, 3.81], [5.01, 10.08, 1.96], [14.31, 2.21, 9.84], [7.78, 1.98, 4.7], [10.87, 0.6, 2.86], [12.28, 14.74, 12.52], [13.39, 7.52, 6.37], [8.34, 7.3, 3.03], [7.7, 6.84, 12.86], [8.93, 3.56, 8.22], [8.76, 12.34, 11.01], [3.02, 6.5, 0.72], [6.49, 8.97, 6.64], [11.71, 4.23, 8.14], [7.88, 5.45, 6.41], [7.58, 14.74, 8.08], [0.33, 11.38, 6.05], [5.98, 9.43, 10.77], [11.01, 11.55, 7.45], [2.66, 14.18, 8.43], [9.76, 8.66, 13.43], [11.45, 4.96, 11.95], [7.32, 13.34, 2.7], [5.85, 0.41, 11.62], [0.77, 9.93, 13.36], [6.08, 14.51, 5.18], [2.44, 7.2, 5.84], [0.12, 10.62, 1.2], [1.43, 8.75, 3.61], [3.16, 3.82, 6.42], [10.69, 8.79, 4.69], [13.4, 13.45, 14.79], [11.29, 11.3, 2.74], [13.89, 7.72, 13.37], [8.73, 13.29, 14.74], [12.82, 11.64, 11.41], [10.1, 4.81, 4.36], [8.92, 1.05, 10.42], [0.59, 4.52, 13.7], [0.54, 4.78, 3.53], [10.1, 7.69, 9.35], [3.65, 12.12, 13.47], [10.65, 13.71, 5.28], [5.43, 3.73, 9.91], [6.24, 6.25, 8.85], [1.18, 8.73, 10.07], [4.95, 1.13, 0.58], [11.34, 0.49, 9.16], [7.93, 10.75, 4.98], [12.36, 7.56, 2.51], [13.15, 9.66, 9.43], [8.78, 2.61, 13.73], [2.17, 3.16, 9.81], [0.4, 12.88, 9.82], [5.24, 11.85, 9.59], [4.98, 4.51, 13.06], [11.88, 3.0, 5.52], [3.34, 6.97, 11.22], [2.22, 14.78, 3.92], [14.67, 5.39, 7.67], [11.98, 3.22, 0.6], [6.73, 5.55, 1.4], [4.46, 4.14, 3.91], [5.21, 2.2, 7.53]]}}, "density": {"method": "The volume that VASP's r²SCAN+rVV10 gave after the learned potential's quench.", "known_error": "It was about 4% under the measured density in 32 chalcogenide glasses and films.", "g_per_cm3": 5.88}, "thermal_conductivity": {"method": "Calculated by the harmonic theory of Allen and Feldman, in r²SCAN+rVV10 without spin, by our plane-wave PAW DFT code. That relaxed the cell's atoms again at its volume, to 0.003 eV/Å, and found its force constants by perturbation theory, at 420 eV and Γ. They were interpolated to 4×4×4 wavevectors. The long-ranged forces of the Born charges are left out in this cell, where the filled and empty levels at that k-point, which may be a defect's, lie within 0.5 eV, and the levels there are smeared by 0.05 eV. A mode's diffusivity sums its couplings to the others by the heat flux, and we gave that sum's delta function a Gaussian's standard deviation of 0.28 meV, which is four spacings of the lower half of the modes. The modes have Bose–Einstein statistics, and the structure is frozen at every temperature. Anharmonicity, the long free paths of sound waves, any electrons' heat and a film's interfaces are left out.", "known_error": "It usually reads low, and it failed its check on changes. For about 35 chalcogenide glasses and films at room temperature, it gave a median of about 0.75 of the measured value, and 0.6 to 1.15 for eight in ten. Most bulk selenides read about 0.7, as did Ge₂Sb₂Te₅, the best-measured film, while one laboratory's films and two Te-rich glasses mostly read high. It followed the changes among bulk Ge–Ga–Se glasses, but among like tellurides it did worse than assuming none. Other temperatures are unchecked, and many such glasses soften or crystallise below 600 K.", "at_300_k_w_per_m_k": 0.143, "along_x_y_and_z_at_300_k_w_per_m_k": [0.141, 0.152, 0.137], "by_temperature_w_per_m_k": {"100 K": 0.135, "150 K": 0.14, "200 K": 0.142, "250 K": 0.143, "300 K": 0.143, "400 K": 0.144, "500 K": 0.144, "600 K": 0.144}}, "run_times": ["r²SCAN+rVV10 relaxation, perturbation theory and Allen–Feldman sums in our DFT code (102 atoms): 4,865 s on 16 vCPUs (AMD EPYC)."]}